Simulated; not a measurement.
{"formula": "BaAs3", "space_group": "C2/m", "property": "Seebeck coefficient against doping and temperature", "of": {"carriers": "holes"}, "method": {"name": "Boltzmann equation at a constant relaxation time, on HSE06's bands with spin–orbit coupling, as our own script fitted them to its levels and r²SCAN's", "program": "The DFT code and BoltzTraP2 26.3.1", "known_error": "In our tests on five undoped semimetals at 300 K, it had the wrong sign in two, and missed the measured coefficients by 8 to 79 μV/K, while it gave another, Fe₂VAl, a false gap of about 1 eV. In later tests with the DFT code on ScAs and WSi₂, whose bands overlap by over 1 eV, it had the right signs, and missed their small coefficients by up to 7 μV/K. Our only test on a doped crystal whose bands overlap by over 0.1 eV in r²SCAN was Cu₃SbSe₄, which is really a semiconductor, and there it missed measured coefficients by up to 370 μV/K."}, "notes": ["BoltzTraP2 interpolated the bands from 708 k-points that symmetry leaves distinct, and misses further points near the edges by about 3 meV.", "Each mass is that of one parabolic band with as many holes and the same conductivity or Seebeck coefficient. Those are of the holes alone, and count the undoped crystal's own among them.", "While one sign of carrier conducts, the coefficient depends on how the relaxation time changes with energy, and not on its length. The second set of values has scattering in proportion to the density of states, which in doped crystals missed measurements by more, nearly always falling short, and sometimes had the wrong sign. Among undoped semimetals it had the measured sign in CoSi, NbP, NbAs, TaAs and ScAs, but on r²SCAN's bands not in Fe₂VAl.", "The highest power factor is sought among the dopings of 10¹⁷ to 10²¹ per cm³ that give the coefficient the carriers' own sign, and leave the Fermi level within 0.5 eV of the overlap.", "Doping only moves the Fermi level in the static crystal's bands, which is crude at 10²¹ per cm³. Phonon drag and polarons are left out, and whether the crystal can be so doped or so heated isn't calculated."], "caution": "Some of these results are doubtful; see the notes after them.", "values": {"seebeck_coefficient_microvolt_per_K": null}, "structure": {"cell": {"a": 10.164, "b": 7.783, "c": 6.046, "beta": 113.39}, "sites": [["Ba", "4i", 0.1634, 0, 0.3371], ["As", "4i", 0.4953, 0, 0.2027], ["As", "8j", 0.1391, 0.2348, 0.8173]], "relaxed_in": "r²SCAN+rVV10", "starting_structure": "a calculated one from the Materials Project"}, "ground_state": {"method": "r²SCAN+rVV10", "program": "dft", "energy_above_hull_meV_per_atom": 0, "magnetic_order": "none"}, "notes_on_the_results": {"notes": ["The fit to HSE06's levels misses by more than our check allows. So the figures are only a guide, and aren't counted as this crystal's values.", "The bands are r²SCAN's, corrected by a fit to HSE06's own levels at 68 k-points. Near the edges the fit misses a point that is left out of it by about 40 meV, on average.", "The bands have an overlap of 0.03 eV, against an overlap of 0.19 eV in r²SCAN with spin–orbit coupling. A narrow gap or an overlap can change much with the method, and these results with it. HSE06 was made self-consistent on a thin k-mesh, which can widen a narrow gap by about 0.05 eV.", "Within 0.3 eV of their top, the valence bands have maxima at Γ (one valley).", "If the real crystal has a gap, even HSE06 may leave it too narrow or closed, since the structure was relaxed without one, which can move the bonds that set it.", "The undoped crystal's own electrons and holes change the coefficient by 10 μV/K or more up to 10¹⁹ per cm³ at 300 K, up to 10²⁰ at 600 K and up to 10²⁰ at 900 K, and the second set's often at heavier doping and lower temperature too. Those values hang on the overlap, and on giving electrons and holes the same relaxation time.", "The undoped values hang on the overlap, and the coefficient above all on the assumption that electrons and holes have the same relaxation time. At 300, 600 and 900 K the two sets disagree even in its sign, so the bands alone don't settle it.", "A null Seebeck coefficient at one doping is where the Fermi level would lie over 0.5 eV beyond the overlap, which wasn't calculated.", "The values without an axis are for grains of all orientations side by side. In so low a symmetry the axes are the conductivity's principal ones, which are found anew at each doping and temperature. It can conduct under 5% as well along the third as it does at best, so the coefficient there is of little use, and a few carriers of the other sign can set it.", "The remaining notes are on the crystal's structure and ground state.", "Learned potentials relaxed some other structures of this formula and put them higher, and DFT didn't calculate them, so one may still be lower."]}, "run_times": {"this_property": ["r²SCAN single point (8 atoms, 48 k-points): 8 s on 4 vCPUs (AMD EPYC).", "r²SCAN single point (8 atoms, 384 k-points): 10 s on 16 vCPUs (AMD EPYC).", "r²SCAN single point with band energies (8 atoms, 196 k-points, bands at 303 k-points): 17 s on 16 vCPUs (AMD EPYC).", "r²SCAN single point with band energies (8 atoms, 196 k-points, bands at 38 k-points): 17 s on 4 vCPUs (AMD EPYC).", "r²SCAN+SOC single point with band energies, 12 runs (8 atoms, 252 k-points): from 17 s (bands at 8 k-points) to 49 s (bands at 128 k-points) on 16 vCPUs (AMD EPYC), summing to 6.7 min.", "Gaussian-process model of a hybrid's correction to the bands, 5 runs: 1 to 2 s each on 4 vCPUs (Intel Xeon), summing to 6 s.", "HSE06+SOC single point with band energies, 4 runs (8 atoms, 18 k-points, light settings): from 7.3 min (bands at 14 k-points) to 11 min (bands at 18 k-points) on 16 vCPUs (AMD EPYC), summing to 36 min.", "BoltzTraP2, band interpolation and Boltzmann transport (8 atoms, 4 bands, 708 irreducible k-points): 24 s on 4 vCPUs (Intel Xeon).", "BoltzTraP2, band interpolation and search for valleys (8 atoms, 4 bands, 708 irreducible k-points): 22 s on 4 vCPUs (Intel Xeon).", "Together these used 12 vCPU-hours."]}}